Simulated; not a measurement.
{"formula": "KGdMgTe3", "space_group": "Cmcm", "property": "refractive index and optical absorption", "method": {"name": "r²SCAN+rVV10 by independent particles, moved to HSE06's gap, without excitons, local fields, phonons or spin–orbit coupling", "program": "dft", "known_error": "We have no test on magnets, and in our tests on 54 other crystals with direct gaps over 1.2 eV, it missed the refractive index measured below the gap by 3% on average."}, "notes": ["In a magnet one shift for all transitions is crude, and those within an ion's own shell, which colour many such crystals, are missing. If p, d or f levels of Te form a band edge, spin–orbit coupling mixes them, which can brighten a weak or forbidden transition, though not one that parity forbids. r²SCAN+rVV10 misplaces the f levels of Gd, so the transitions from or to them are unreliable.", "The onsets share the error of HSE06's gap. In our tests on 150 semiconductors to which it gave 1 to 4 eV, HSE06 missed the measured gap by 0.3 eV on average, and was up to about 1 eV too narrow in ionic ones.", "The remaining notes are on the crystal's structure and ground state.", "The gap in r²SCAN+rVV10 is typically 20 to 30% too narrow, by our tests.", "With spin–orbit coupling a gap in r²SCAN+rVV10 is usually too narrow, so it needn't be nearer the real one than the gap without.", "r²SCAN+rVV10 can choose the wrong magnetic order, or give one to a crystal that really has none."], "caution": "Some of these results are doubtful; see the notes after them.", "values": {"refractive_index_at_long_wavelengths": 2.47, "electronic_permittivity": 6.1, "refractive_index_at_589_nm": 2.74, "refractive_index_at_589_nm_by_polarisation": {"along a": 2.86, "along b": 2.61, "along c": 2.75}, "birefringence_at_long_wavelengths": 0.132, "birefringence_at_589_nm": 0.253, "abbe_number": null, "onset_of_direct_absorption_at_1_per_μm_eV": 2.54, "onset_above_band_gap_eV": 0.2, "onset_of_direct_absorption_at_10_per_μm_eV": 2.76, "direct_absorption_at_589_nm_per_μm": 0, "efficiency_of_an_ideal_solar_cell_0.5_μm_thick_by_direct_absorption_percent": 11.2}, "structure": {"cell": {"a": 4.499, "b": 15.439, "c": 11.845}, "sites": [["K", "4c", 0, 0.2495, 0.25], ["Gd", "4a", 0, 0, 0], ["Mg", "4c", 0, 0.5346, 0.25], ["Te", "4c", 0, 0.9264, 0.25], ["Te", "8f", 0, 0.3668, 0.5571]], "relaxed_in": "r²SCAN+rVV10", "starting_structure": "a calculated one from the Open Quantum Materials Database"}, "ground_state": {"method": "r²SCAN+rVV10", "program": "dft", "energy_above_hull_meV_per_atom": 30, "magnetic_order": "antiferromagnetic"}, "notes_on_the_results": {"notes": ["Every transition is moved up by 0.38 eV, which makes the least direct gap 2.40 eV, as in HSE06. The band gap in HSE06 is 2.33 eV, and without phonons nothing is absorbed between the two.", "The transition across r²SCAN+rVV10's least direct gap is forbidden or nearly so: its Kane energy 2|p|²/m is under 0.01 eV. The first transition at that point whose mean Kane energy is 1 eV or more lies 0.27 eV higher.", "The polarisations' onsets lie close together: their spread, from where one reaches 1 per μm to where all do, is 0.04 eV.", "Up to 9 eV, the mean ε₂, smoothed by 0.1 eV, has peaks of 7.1 at 4.1 eV and 9.2 at 5.7 eV.", "The mean index rises by 0.4494 from 656 to 486 nm, for an Abbe number of 3.9, which doesn't count, since the crystal absorbs at or near those wavelengths.", "Sunlight (AM1.5G) offers 8.5 mA/cm² above the band gap of 2.33 eV, of which a film 500 nm thick on a mirror, with no reflection at its front, absorbs 6.0 by direct transitions. With only the radiative loss of a perfect absorber with that gap, a film's efficiency would be 11.2%.", "Spin–orbit coupling, which is left out, narrows the band gap by an estimated 0.34 eV, and may move the onsets by as much. The absorption at 589 nm could then be much stronger. A solar cell's efficiency could be far from this one.", "The remaining notes are on the crystal's structure and ground state.", "The ground state's band edges weren't searched for again with spin–orbit coupling, so its gap with that may be too wide."]}, "run_times": {"this_property": ["HSE06 single point with band energies (24 atoms, 12 k-points, bands at 7 k-points, spin-polarised): 3.5 min on 32 vCPUs (Intel Xeon).", "PBEsol+U single point (24 atoms, 4 k-points, spin-polarised): 17 s on 4 vCPUs (Intel Xeon).", "HSE06 single point (24 atoms, 12 k-points, spin-polarised): 58 s on 32 vCPUs (Intel Xeon).", "r²SCAN+rVV10 single point with independent-particle optics (24 atoms, 72 k-points, 358 bands, k·p interpolation between the k-points, spin-polarised): 8.4 min on 16 vCPUs (Intel Xeon).", "r²SCAN+rVV10 single point with independent-particle optics (24 atoms, 72 k-points, 1 k-point for the optics, 96 empty bands, spin-polarised): 5.5 min on 16 vCPUs (Intel Xeon).", "Together these used 6.2 vCPU-hours."]}}